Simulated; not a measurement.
{"formula": "Sc5TiCu6", "space_group": "Immm", "property": "relaxed structure and formation energy", "method": {"name": "r²SCAN", "program": "dft", "known_error": "On alloys and other crystals with few anions or none in our tests, it missed measured formation enthalpies by 0.05 eV per atom and volumes by 1.5% on average. Its competing phases and elements may have used any of our builds. Put on one zero, their energies agreed within 0.13 meV per atom in nine of ten, but about one magnetic run in fifty ended in another state."}, "notes": ["A learned potential took the relaxation's first steps, and DFT finished it. No distortion of lower symmetry was looked for, except any that an order of spins or orbitals brings, so the crystal may be unstable against one.", "The hull is built from a list of measured and predicted phases of these elements, in the same method. Most of those were relaxed by a learned potential and then loosely by DFT, which in a few left the potential's cell as it was.", "In our tests the cohesive energies of 22 transition metals missed by 0.4 eV per atom on average, and a compound carries its elements' errors in proportion.", "The states at the Fermi level are averaged over about 0.1 eV.", "A label such as Sc1 counts that element's sites, in the structure's order.", "The formation energy is relative to hcp Sc (ferromagnetic in r²SCAN, unlike the real metal; the moments lower that metal by about 40 meV per Sc atom), ω-Ti (lower in r²SCAN than its usual form) and fcc Cu.", "Our list of phases has no other structure of this formula, so none was compared."], "structure": {"cell": {"a": 4.53, "b": 6.439, "c": 13.563}, "sites": [["Sc", "2a", 0, 0, 0], ["Sc", "4i", 0, 0, 0.3258], ["Sc", "4j", 0.5, 0, 0.1621], ["Ti", "2d", 0.5, 0, 0.5], ["Cu", "4h", 0, 0.2153, 0.5], ["Cu", "8l", 0, 0.2724, 0.1583]], "relaxed_in": "r²SCAN", "before_relaxation": {"source": "a calculated one from the Alexandria database", "space_group": "Immm", "cell": {"a": 4.579, "b": 6.433, "c": 13.713}, "sites": [["Sc", "2a", 0, 0, 0], ["Sc", "4i", 0, 0, 0.3272], ["Sc", "4j", 0.5, 0, 0.163], ["Ti", "2d", 0.5, 0, 0.5], ["Cu", "4h", 0, 0.2186, 0.5], ["Cu", "8l", 0, 0.2682, 0.1593]]}}, "values": {"formation_energy_eV_per_atom": -0.223, "energy_above_hull_meV_per_atom": 25, "cohesive_energy_eV_per_atom": 4.24, "band_gap_eV": 0.0, "states_at_fermi_level_per_eV_per_atom": 0.66, "unenhanced_sommerfeld_coefficient_mJ_per_K2_per_mol_of_atoms": 1.55, "density_g_per_cm3": 5.49, "volume_Å3_per_atom": 16.48, "magnetic_order": "none", "dimensions_of_bonding": 3, "is_polar": false, "nearest_neighbours_Å": {"Ti–Cu": 2.6, "Sc–Cu": 2.71}, "neighbours": {"Sc1": "8 Cu (4 at 2.77 and 4 at 2.91 Å), 4 Sc at 3.16 Å and 2 Ti at 3.22 Å", "Sc2": "8 Cu (4 at 2.71, 2 at 2.74 and 2 at 2.87 Å), 4 Sc (2 at 3.17 and 2 at 3.22 Å) and 2 Ti at 3.27 Å", "Sc3": "8 Cu (2 at 2.84 and 6 at 2.86 Å) and 6 Sc (2 at 3.16, 2 at 3.17 and 2 at 3.22 Å)", "Ti": "8 Cu (4 at 2.60 and 4 at 2.66 Å) and 6 Sc (2 at 3.22 and 4 at 3.27 Å)", "Cu1": "2 Ti at 2.66 Å, 6 Sc (2 at 2.74, 2 at 2.86 and 2 at 2.91 Å) and 5 Cu (1 at 2.77 and 4 at 3.12 Å)", "Cu2": "1 Ti at 2.60 Å, 7 Sc at 2.71 to 2.87 Å and 3 Cu (1 at 2.93 and 2 at 3.12 Å)"}, "lowest_mixture_of_other_formulas": [{"formula": "ScCu", "space_group": "Pm-3m", "share_of_atoms": 0.833, "formation_energy_eV_per_atom": -0.27, "structure_is_from": "the Materials Project"}, {"formula": "TiCu", "space_group": "P4/nmm", "share_of_atoms": 0.167, "formation_energy_eV_per_atom": -0.143, "structure_is_from": "the Materials Project"}], "energy_above_that_mixture_meV_per_atom": 25}, "notes_on_the_results": {"notes": ["No lower state came from starting with parallel or opposed spins."]}, "run_times": {"relaxation_and_ground_state": ["The learned potential PET-MAD, first guess at the structure, which DFT may not use (12 atoms): 10 s on 4 vCPUs (AMD EPYC).", "r²SCAN single point, 8 runs (12 atoms): from 20 s (160 k-points, light settings) to 36 s (160 k-points, spin-polarised, light settings) on 4 vCPUs (Intel Xeon), summing to 3.9 min.", "r²SCAN single point, 5 runs: from 14 s (12 atoms, 480 k-points) to 69 s (24 atoms, 120 k-points, spin-polarised, light settings) on 16 vCPUs (Intel Xeon), summing to 3.4 min.", "r²SCAN relaxation, 2 runs (12 atoms): 21 s (192 k-points, 5 steps) and 32 s (480 k-points, 4 steps) on 16 vCPUs (Intel Xeon).", "r²SCAN single point with band energies (12 atoms, 240 k-points, bands at 193 k-points): 46 s on 16 vCPUs (Intel Xeon).", "Together these used 98 vCPU-minutes."]}}